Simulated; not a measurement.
{"property": "core-level binding energies and their shifts (XPS)", "surface": "bare TiN(100)", "species": "What this step leaves on the surface.", "step": "Dissociative adsorption, on bare TiN(100): CoCp(CO)₂ dissociates at its bond to CO", "equation": "CoCp(CO)₂ → Co(C₅H₅)(CO)* + CO*", "notation": "A star marks what is bound to the surface. Cp is cyclopentadienyl and CO is carbonyl.", "molecules": ["CoCp(CO)₂, dicarbonyl(cyclopentadienyl)cobalt"], "structure_from": "r²SCAN+rVV10 in our DFT code relaxed it, after a search with a learned potential. Nothing here shows that the step occurs, and the product may have lower forms.", "series": ["Core levels after a step on several surfaces: CoCp(CO)₂ dissociates at its bond to CO, changing the surface"], "slab": "The slab was cut from the bulk crystal, with 4 atomic layers. The lowest 2 are held at the bulk's places. Here its cell has 52 Ti, 52 N, Co, 7 C, 5 H and 2 O in all, on 1.16 nm², which makes 0.86 of the added species per nm².", "definition": "A binding energy is the energy that takes one electron out of that atom's core shell, with the other electrons relaxed and the nuclei held, as in the main line of an X-ray photoelectron spectrum (XPS). It counts from the Fermi level. For a shift from a gas, the clean face's work function is added. A shift is this line less the other, so that a positive one is a higher binding energy. Its initial-state part is the change in the depth of the shell's Kohn–Sham level without a hole, and its final-state part is the rest, which is negative where the hole is better screened. Satellites, multiplets and vibrations are left out.", "method": "Plane-wave PAW DFT in VASP 6.6.1, in r²SCAN, RPBE and PBEsol, all on that one structure, with a cutoff of 450 eV, real-space projectors, Gaussian smearing of 0.15 eV, a Γ-centred 3×3 mesh, and the Coulomb kernel cut off across the vacuum. The PAW files are Ti_sv, N_GW, Co, C, H and O. Each energy is the difference of two self-consistent total energies, with and without the hole (ΔSCF). The hole is spherical and has no spin, and the rest of the core is frozen. The runs have no spin. The electron goes to the Fermi level. Our own classical correction, for a charge and its mirror image with the calculated dipole, takes out the repulsion of the hole's periodic images. Charges are Bader's, from critic2, and count the hole's own. They're only a rough guide to a shift, since a hole makes its atom's basin swell, and the border between two atoms of one element moves easily. So a species' gain of Bader electrons overstates what the hole draws from the slab, most of all where its atom is bonded to the surface. A bond here is a distance within about 0.4 Å of the sum of two covalent radii.", "scale": "The calculation gives only differences, so each functional is made to match one measured line of each element, which no shift depends on: Co 2p3/2 at 778.06 eV from the Fermi level in CoTe₂ (as given by Shelke et al., 2025); O 1s at 539.9 eV in H2O gas (as given by Ozaki et al., 2016); C 1s at 290.84 eV in CH4 gas (as given by Wang and Chong, 2025); Ti 2p3/2 at 453.8 eV from the Fermi level in titanium (as given by the X-Ray Data Booklet); N 1s at 405.52 eV in NH3 gas (as given by Jana and Herbert, 2023).", "known_errors": "Our lab check was on faces of metals, clean and with atoms or small molecules. r²SCAN missed 19 measured shifts of the substrate's own top atoms by 0.07 eV on average, or 20% of their mean size (RPBE by 0.06 eV and PBEsol by 0.06 eV), and by 0.1 at most, and had the right sign in 15 of the 15 of 0.2 eV or more. It missed 34 binding energies by 0.20 eV on average, or 0.05% (RPBE by 0.26 eV and PBEsol by 0.27 eV), and by 0.7 at most. In a change of those from one species or surface to another it missed by 0.29 eV, or 23% of the changes' mean size. That met our own marks. It had no case like this one, with such a species on this sort of substrate, so these values' errors may be larger. A transition metal's own line in a compound is less sure: r²SCAN missed 6 measured shifts of Ti, Cr, Fe and Co between gases by 0.45 eV on average, or 18% (HSE06 by 0.30 eV). The scale of Co and Ti is set in a metallic crystal, and carries over to other materials less well. On such scales r²SCAN's binding energies of gases were off from measurements by -0.1 to +0.1 eV for Sn, -1.2 to -0.3 eV for Ti, -1.1 to -0.3 eV for Cr, +0.3 to +0.4 eV for Fe and +0.2 to +0.9 eV for Co (at most 0.3%), and no other element was tested. A distance between such a line and another element's has that error too, and shifts between like compounds should be surer. On the molecules by which we chose the PAW files, r²SCAN's shifts differed on average from those of all-electron PySCF, whose whole core relaxes, by 0.04 eV for Co (5%; 2 molecules; 0.17 eV in the final-state part alone), 0.03 eV for O (2%; 8 molecules; 0.05 eV in the final-state part alone), 0.05 eV for C (1%; 10 molecules; 0.03 eV in the final-state part alone), 0.09 eV for Ti (3%; 3 molecules; 0.10 eV in the final-state part alone) and 0.04 eV for N (1%; 8 molecules; 0.02 eV in the final-state part alone). In tests on Al, Cu or Ru, a line moved by 0.02 eV on average and 0.07 at most with the holes twice as far apart, at the same coverage (6 holes, in PBEsol); by 0.01 eV on average and 0.02 at most with a finer k-mesh (6 holes, in PBEsol); by 0.04 eV on average and 0.14 at most with a cutoff of 600 eV and exact projectors (6 holes, in r²SCAN). At the top of a tall species the holes' distance moved one by 0.11 eV. No thicker slab of a metal was tested. No shift of a surface species from a free molecule was checked against measurements, and such a one also has the error of the face's vacuum level. The lines are for this coverage, and include the field of the species in the other cells. In three PBEsol tests outside metals, a quarter of the coverage moved a line by 0.14 to 0.37 eV, or 14 to 27% of the species' change to the vacuum level. A line also depends on its structure: bonds 0.02 Å shorter moved one molecule's Hf 4f by 0.22 eV.", "substrate": {"about": "Its own lines are of a hole in a supercell of 128 atoms of the bulk crystal, at the slab's calculated lattice. The scales' crystals have lattices of their own, so even a pure metal's line can differ a little from the one that sets its scale.", "binding_energy_eV": {"Ti 2p3/2": {"r²SCAN": 454.73, "RPBE": 454.75, "PBEsol": 454.76}, "N 1s": {"r²SCAN": 397.22, "RPBE": 397.22, "PBEsol": 397.43}}, "clean_face's_work_function_eV": {"r²SCAN": 2.71, "RPBE": 2.63, "PBEsol": 2.91}, "work_function_with_the_species_in_r²SCAN_eV": 3.65}, "lines": [{"line": "Co 2p3/2", "atom": "Co1", "which_is": "Co in C6H5CoO, bonded to 6 C, and to Ti of the surface", "atoms_like_it_with_itself": 1, "bond_lengths_ang": {"C": [1.65, 2.11, 2.11, 2.11, 2.12, 2.12], "surface Ti": [2.37]}, "height_over_the_clean_face's_outermost_heavy_atom_ang": 2.6, "binding_energy_eV": {"r²SCAN": 778.79, "RPBE": 778.74, "PBEsol": 778.73}, "shifts": [{"from": "free CoCp(CO)2's Co bonded to 7 C", "eV": {"r²SCAN": -4.98, "RPBE": -4.96, "PBEsol": -4.79}, "initial-state_part_in_r²SCAN_eV": -2.18, "final-state_part_in_r²SCAN_eV": -2.8}], "in_r²SCAN": {"bader_charge_without_and_with_the_hole_e": [0.24, 0.21], "species'_gain_of_bader_electrons_with_the_hole": 0.8, "correction_for_the_hole's_images_already_included_eV": -0.01}}, {"line": "O 1s", "atom": "O2", "which_is": "O in C6H5CoO, bonded to C, and to Ti of the surface", "atoms_like_it_with_itself": 1, "bond_lengths_ang": {"C": [1.21], "surface Ti": [2.19]}, "height_over_the_clean_face's_outermost_heavy_atom_ang": 2.1, "binding_energy_eV": {"r²SCAN": 532.22, "RPBE": 532.12, "PBEsol": 532.25}, "shifts": [{"from": "free CoCp(CO)2's O bonded to C", "eV": {"r²SCAN": -4.1, "RPBE": -4.11, "PBEsol": -3.93}, "initial-state_part_in_r²SCAN_eV": -1.63, "final-state_part_in_r²SCAN_eV": -2.47}], "in_r²SCAN": {"bader_charge_without_and_with_the_hole_e": [-1.27, -0.79], "species'_gain_of_bader_electrons_with_the_hole": 0.67, "correction_for_the_hole's_images_already_included_eV": -0.02}}, {"line": "C 1s", "atom": "C3", "which_is": "C in CO, bonded to O, and to Ti of the surface", "atoms_like_it_with_itself": 1, "bond_lengths_ang": {"O": [1.14], "surface Ti": [2.19]}, "height_over_the_clean_face's_outermost_heavy_atom_ang": 2.1, "binding_energy_eV": {"r²SCAN": 285.91, "RPBE": 285.71, "PBEsol": 285.97}, "shifts": [{"from": "free CoCp(CO)2's C bonded to O and Co", "eV": {"r²SCAN": -4.21, "RPBE": -4.21, "PBEsol": -3.99}, "initial-state_part_in_r²SCAN_eV": -0.62, "final-state_part_in_r²SCAN_eV": -3.59}], "in_r²SCAN": {"bader_charge_without_and_with_the_hole_e": [0.92, 0.23], "species'_gain_of_bader_electrons_with_the_hole": 1.12, "correction_for_the_hole's_images_already_included_eV": 0.0}}, {"line": "C 1s", "atom": "C4", "which_is": "C in C6H5CoO, bonded to O and Co, and to Ti of the surface", "atoms_like_it_with_itself": 1, "bond_lengths_ang": {"O": [1.21], "Co": [1.65], "surface Ti": [2.52]}, "height_over_the_clean_face's_outermost_heavy_atom_ang": 2.3, "binding_energy_eV": {"r²SCAN": 285.46, "RPBE": 285.33, "PBEsol": 285.53}, "shifts": [{"from": "free CoCp(CO)2's C bonded to O and Co", "eV": {"r²SCAN": -4.66, "RPBE": -4.59, "PBEsol": -4.43}, "initial-state_part_in_r²SCAN_eV": -1.72, "final-state_part_in_r²SCAN_eV": -2.94}], "in_r²SCAN": {"bader_charge_without_and_with_the_hole_e": [0.61, -0.08], "species'_gain_of_bader_electrons_with_the_hole": 0.83, "correction_for_the_hole's_images_already_included_eV": -0.01}}, {"line": "O 1s", "atom": "O5", "which_is": "O in CO, bonded to C", "atoms_like_it_with_itself": 1, "bond_lengths_ang": {"C": [1.14]}, "height_over_the_clean_face's_outermost_heavy_atom_ang": 3.2, "binding_energy_eV": {"r²SCAN": 533.11, "RPBE": 532.98, "PBEsol": 533.07}, "shifts": [{"from": "free CoCp(CO)2's O bonded to C", "eV": {"r²SCAN": -3.21, "RPBE": -3.25, "PBEsol": -3.11}, "initial-state_part_in_r²SCAN_eV": -0.11, "final-state_part_in_r²SCAN_eV": -3.1}], "in_r²SCAN": {"bader_charge_without_and_with_the_hole_e": [-1.15, -0.75], "species'_gain_of_bader_electrons_with_the_hole": 1.03, "correction_for_the_hole's_images_already_included_eV": 0.0}}, {"line": "C 1s", "atom": "C6", "which_is": "C in C6H5CoO, bonded to H, 2 C and Co", "atoms_like_it_with_itself": 5, "bond_lengths_ang": {"H": [1.08], "C": [1.42, 1.42], "Co": [2.12]}, "height_over_the_clean_face's_outermost_heavy_atom_ang": 3.5, "binding_energy_eV": {"r²SCAN": 284.68, "RPBE": 284.61, "PBEsol": 284.65}, "shifts": [{"from": "free CoCp(CO)2's C bonded to H, 2 C and Co", "eV": {"r²SCAN": -3.51, "RPBE": -3.57, "PBEsol": -3.46}, "initial-state_part_in_r²SCAN_eV": -1.51, "final-state_part_in_r²SCAN_eV": -2.0}], "in_r²SCAN": {"bader_charge_without_and_with_the_hole_e": [-0.12, -1.25], "species'_gain_of_bader_electrons_with_the_hole": 0.65, "range_of_the_like_atoms'_initial-state_shifts_from_this_one_eV": [-0.14, 0.26], "correction_for_the_hole's_images_already_included_eV": -0.07}}, {"line": "Ti 2p3/2", "atom": "Ti7", "which_is": "surface Ti bonded to 5 N, and to Co and C of the species", "atoms_like_it_with_itself": 1, "bond_lengths_ang": {"N": [2.12, 2.14, 2.16, 2.17, 2.39], "species Co": [2.37], "species C": [2.52]}, "height_over_the_clean_face's_outermost_heavy_atom_ang": 0.3, "binding_energy_eV": {"r²SCAN": 455.13, "RPBE": 455.06, "PBEsol": 455.05}, "shifts": [{"from": "the substrate's own line", "eV": {"r²SCAN": 0.4, "RPBE": 0.3, "PBEsol": 0.29}, "initial-state_part_in_r²SCAN_eV": 0.22, "final-state_part_in_r²SCAN_eV": 0.18}], "in_r²SCAN": {"bader_charge_without_and_with_the_hole_e": [1.8, 1.44], "correction_for_the_hole's_images_already_included_eV": 0.0}}, {"line": "Ti 2p3/2", "atom": "Ti8", "which_is": "surface Ti bonded to 5 N, and to O of the species", "atoms_like_it_with_itself": 1, "bond_lengths_ang": {"N": [2.09, 2.09, 2.12, 2.13, 2.13], "species O": [2.19]}, "height_over_the_clean_face's_outermost_heavy_atom_ang": 0.0, "binding_energy_eV": {"r²SCAN": 455.05, "RPBE": 455.02, "PBEsol": 455.01}, "shifts": [{"from": "the substrate's own line", "eV": {"r²SCAN": 0.32, "RPBE": 0.26, "PBEsol": 0.26}, "initial-state_part_in_r²SCAN_eV": 0.41, "final-state_part_in_r²SCAN_eV": -0.09}], "in_r²SCAN": {"bader_charge_without_and_with_the_hole_e": [1.91, 1.54], "correction_for_the_hole's_images_already_included_eV": 0.0}}, {"line": "Ti 2p3/2", "atom": "Ti9", "which_is": "surface Ti bonded to 5 N, and to C of the species", "atoms_like_it_with_itself": 1, "bond_lengths_ang": {"N": [2.12, 2.12, 2.13, 2.14, 2.14], "species C": [2.19]}, "height_over_the_clean_face's_outermost_heavy_atom_ang": 0.0, "binding_energy_eV": {"r²SCAN": 454.68, "RPBE": 454.69, "PBEsol": 454.7}, "shifts": [{"from": "the substrate's own line", "eV": {"r²SCAN": -0.05, "RPBE": -0.06, "PBEsol": -0.06}, "initial-state_part_in_r²SCAN_eV": -0.04, "final-state_part_in_r²SCAN_eV": -0.01}], "in_r²SCAN": {"bader_charge_without_and_with_the_hole_e": [1.82, 1.45], "correction_for_the_hole's_images_already_included_eV": 0.0}}], "agreement_of_the_functionals": {"shifts_whose_sign_they_agree_on": 8, "shifts_whose_sign_they_disagree_on": 0, "other_shifts_within_0.1_eV_of_zero_in_one_or_more": 1, "their_mean_span": "0.14 eV, or 5% of the shifts' mean size"}, "clean_face's_top_atoms'_binding_energies_in_r²SCAN_eV": ["Ti bonded to 5 N, 0.2 Å deep: 454.80", "Ti bonded to 6 N, 2.2 Å deep: 454.55"], "structure": {"about": "In Å, with z along the outward normal. The atoms with lines are numbered, and the rest of the species and the slab's nearest atoms follow.", "cell_ang": [[10.77, 0.0, 0.0], [0.0, 10.77, 0.0], [0.0, 0.0, 22.0]], "atoms": ["Co1 0.00 0.00 0.00", "O2 1.64 2.29 -0.50", "C3 2.89 -1.48 -0.49", "C4 0.96 1.31 -0.31", "O5 3.25 -1.48 0.59", "C6 -0.06 -1.93 0.88", "Ti7 0.17 0.08 -2.36", "Ti8 1.84 2.56 -2.66", "Ti9 2.68 -1.57 -2.66", "C 0.08 -0.94 1.89", "C -1.05 -0.07 1.83", "C -1.89 -0.52 0.78", "C -1.28 -1.67 0.20", "H 0.93 -0.83 2.55", "H -1.21 0.80 2.44", "H -2.84 -0.09 0.49", "H -1.78 -2.36 -0.48", "H 0.62 -2.74 0.69", "N 1.85 2.57 -4.75", "N 2.27 0.51 -2.70", "N 2.67 -1.57 -4.78", "N -1.89 -0.32 -2.69", "N -0.24 2.17 -2.71", "N 1.43 4.65 -2.63", "N 0.59 -2.00 -2.67", "N 3.93 2.99 -2.63", "N 3.10 -3.67 -2.63", "N 4.77 -1.15 -2.64", "Ti -1.45 -2.38 -2.76", "N 0.19 0.08 -4.75", "N -3.54 -2.81 -2.62", "Ti 4.71 -1.16 -4.76", "Ti 3.08 -3.62 -4.76", "Ti 0.62 -1.94 -4.77", "Ti 2.23 0.49 -4.76", "Ti -0.20 2.13 -4.79", "Ti 1.44 4.63 -4.78", "Ti 3.90 2.98 -4.78", "Ti -2.29 1.74 -2.77", "Ti -0.64 4.24 -2.78", "Ti 1.02 -4.07 -2.77", "Ti 3.50 5.05 -2.77"]}, "run_times": ["the ground state of a slab in VASP, in PBEsol and then RPBE and then r²SCAN (119 atoms): 3,593 s on 16 vCPUs (AMD EPYC).", "a core hole of a slab in VASP, in PBEsol and then RPBE and then r²SCAN, 9 runs (119 atoms): 2,917 to 5,422 s each on 16 vCPUs (AMD EPYC, Intel Xeon)."]}